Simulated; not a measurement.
{"formula": "FeP4", "space_group": "P2_1/c", "property": "an insulator's optical gap, which is its quasiparticle gap less the exciton's binding", "method": {"name": "G₀W₀ with the Wannier–Mott model, starting from the crystal as relaxed in r²SCAN", "program": "dft", "as_run": ["Optical gap by G₀W₀, with the Wannier–Mott model in place of the Bethe–Salpeter equation, in the DFT code, from r²SCAN's states on its structure from r²SCAN. Spin–orbit coupling, phonons and the ions' screening are left out."], "by_quantity": ["optical gap: G₀W₀ and the Wannier–Mott model, for the lowest exciton, which may be dark or indirect; with the binding by the Wannier–Mott model"], "in_general": "The lowest singlet exciton's binding energy is taken off G₀W₀'s gap from r²SCAN, which copper can make 1 eV too low. Spin–orbit coupling, phonons and the ions' screening are left out. The result missed 45 measured optical gaps above 3 eV by 0.4 eV on average, against HSE06's 0.8. It was 0.3 eV too high in d⁰ and f⁰ oxides under 5 eV, probably partly because our basis is incomplete, and averaged 0.3 too low above 5 eV. The DFT code calculates the quasiparticle levels and solves the equation. Our own scripts extrapolate both in k-points and basis, subtract the binding from the gap, and use the Wannier–Mott formula for an exciton that is too wide.", "caveats": ["No parameter was fitted to measurement, but r²SCAN is G₀W₀'s usual start here because it came nearest to measured gaps in tests, which may have included this crystal."]}, "notes": ["Optical gap by G₀W₀, with the Wannier–Mott model in place of the Bethe–Salpeter equation, in the DFT code, from r²SCAN's states on its structure from r²SCAN. Spin–orbit coupling, phonons and the ions' screening are left out."], "structure": {"cell": {"a": 4.615, "b": 13.641, "c": 6.997, "beta": 101.57}, "sites": [["Fe", "2a", 0, 0, 0], ["Fe", "4e", 0.1426, 0.1695, 0.3812], ["P", "4e", 0.0725, 0.7249, 0.8644], ["P", "4e", 0.1961, 0.5535, 0.2506], ["P", "4e", 0.2636, 0.6129, 0.6953], ["P", "4e", 0.3455, 0.1072, 0.1465], ["P", "4e", 0.3686, 0.056, 0.5706], ["P", "4e", 0.4927, 0.2195, 0.9686]], "relaxed_in": "r²SCAN", "starting_structure": "a calculated one from the Materials Project"}, "values": {"optical_gap_by_G₀W₀_and_the_Wannier–Mott_model_in_eV": "1.26 (with the binding by the Wannier–Mott model)", "energy_of_the_lowest_direct_exciton_by_G₀W₀_and_the_Wannier–Mott_model_in_eV": 1.3, "excess_of_the_least_direct_gap_over_the_band_gap_by_G₀W₀_before_the_exciton_in_eV": 0.04, "binding_energy_of_the_exciton_that_the_optical_gap_counts_in_eV": "0.02 (by the Wannier–Mott model)", "band_gap_by_G₀W₀_before_the_exciton_in_eV": 1.28, "is_found_to_have_a_dark_or_weak_lowest_exciton_with_no_bright_line_within_0.4_eV_(counted_as_no_if_its_brightness_isn't_calculated)": false}, "notes_on_the_results": {"notes": ["Band gap by G₀W₀: 1.28 eV, indirect, from a point near k = (0.2, 0, −0.38) to a point near k = (0.17, 0, −0.22). At their nearest, the two edges' k-points lie 0.14 Å⁻¹ apart. The least direct gap is 1.32 eV, at a point near k = (0.22, 0, −0.32). Other k-points, in another valley or along a flat band, lie so near an edge in energy that whether the gap is direct is too close to tell. Taken at face value, the valence band is 0.04 eV lower at Γ than at a point near k = (0.2, 0, −0.38), and the conduction band is 0.02 eV higher at the zone-boundary point k = (0, 0.5, 0) than at a point near k = (0.17, 0, −0.22). Here k is in the reciprocal axes of the conventional cell.", "The bands' curvature at r²SCAN's least direct gap suggests an exciton with a radius of 24 Å, too wide for the equation's k-meshes, so the equation wasn't tried. The Wannier–Mott model stands in, with r²SCAN's masses and an electronic permittivity of 16.28 by perturbation theory. It gives a binding energy of 0.02 eV. The exciton's brightness isn't calculated.", "Optical gap: 1.26 eV, with a numerical error of about 0.11 eV. The binding energy is taken off the band gap, which lies a little under the least direct one.", "If the gap lies between d levels of Fe, it is among the least sure in GW, and two starts can differ by over 0.5 eV. "], "on_the_method": {"caveats": ["The bands' curvature at r²SCAN's least direct gap suggests an exciton with a radius of 24 Å, too wide for the equation's k-meshes, so the equation wasn't tried. The Wannier–Mott model stands in, with r²SCAN's masses and an electronic permittivity of 16.28 by perturbation theory. It gives a binding energy of 0.02 eV."], "uncertainty_of_the_calculation": {"optical gap": "0.11 eV"}}}, "run_times": {"this_calculation": ["G₀W₀@r²SCAN quasiparticle energies with their ground state, 3 runs (30 atoms): from 35 s (2 k-points, 1,088 bands, 100 eV screening cutoff) to 67 s (6 k-points, 1,088 bands, 100 eV screening cutoff) on 4 vCPUs (AMD EPYC), summing to 2.5 min.", "G₀W₀@r²SCAN quasiparticle energies with their ground state, 2 runs (30 atoms): 30 s (2 k-points, 2,185 bands, 165 eV screening cutoff) and 34 s (12 k-points, 1,088 bands, 100 eV screening cutoff) on 16 vCPUs (AMD EPYC).", "G₀W₀@r²SCAN quasiparticle energies with their ground state (30 atoms, 2 k-points, 4,216 bands, 260 eV screening cutoff): 2.5 min on 60 vCPUs (Intel Xeon).", "r²SCAN single point with band energies (30 atoms, 20 k-points, bands at 7 k-points): 18 s on 4 vCPUs (Intel Xeon 6975P-C).", "r²SCAN single point with band energies, 2 runs (30 atoms, 108 k-points): 25 s (bands at 53 k-points) and 30 s (bands at 1 k-point) on 16 vCPUs.", "r²SCAN DFPT permittivity and Born charges with their ground state (30 atoms, 108 k-points, 1,792-point k-mesh for the field's response in a reduced basis): 26 min on 32 vCPUs (Intel Xeon).", "Together these used 17 vCPU-hours."]}}